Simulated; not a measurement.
{"formula": "Lu2GeBr2", "space_group": "R-3m", "property": "refractive index and optical absorption", "method": {"name": "r²SCAN+rVV10 by independent particles, moved to HSE06's gap, without excitons, local fields, phonons or spin–orbit coupling", "program": "dft", "known_error": "In our tests on 54 crystals with direct gaps over 1.2 eV, it missed the refractive index measured below the gap by 3% on average, while Abbe numbers were about a quarter too high, and absorption near the edge was often only half the measured."}, "notes": ["Local fields would lower the index and the absorption most for light polarised perpendicular to its layers. In our tests on four layered semiconductors, that index less the one within the layers was 0.2 to 0.6 too high, so a large birefringence may be half the real one, and a small one many times too small or of the wrong sign.", "Coordinates of k are in the reciprocal axes of the conventional cell."], "caution": "Some of these results are doubtful; see the notes after them.", "values": {"refractive_index_at_long_wavelengths": 3.28, "electronic_permittivity": 10.8, "refractive_index_at_589_nm": 2.61, "refractive_index_at_589_nm_by_polarisation": {"across c": 2.5, "along c": 3.09}, "birefringence_at_long_wavelengths": 0.912, "birefringence_at_589_nm": 0.586, "abbe_number": null, "onset_of_direct_absorption_at_1_per_μm_eV": 1.1, "onset_above_band_gap_eV": 0.59, "onset_of_direct_absorption_at_10_per_μm_eV": 1.11, "direct_absorption_at_589_nm_per_μm": 27, "efficiency_of_an_ideal_solar_cell_0.5_μm_thick_by_direct_absorption_percent": 10.0}, "structure": {"cell": {"a": 4.015, "c": 28.963}, "sites": [["Lu", "6c", 0, 0, 0.3863], ["Ge", "3a", 0, 0, 0], ["Br", "6c", 0, 0, 0.2205]], "relaxed_in": "r²SCAN+rVV10", "starting_structure": "a calculated one, made by putting other elements into a structure from the Materials Project or the Crystallography Open Database and relaxing it with the learned potential PET-OMat"}, "ground_state": {"method": "r²SCAN+rVV10", "program": "dft", "energy_above_hull_meV_per_atom": 0, "magnetic_order": "none"}, "notes_on_the_results": {"notes": ["Every transition is moved up by 0.26 eV, which makes the least direct gap 1.10 eV, as in HSE06. The band gap in HSE06 is 0.52 eV, and without phonons nothing is absorbed between the two.", "The transition across r²SCAN+rVV10's least direct gap, at the zone-boundary point k = (0.5, 0, 0.5), is allowed: its Kane energy 2|p|²/m is 1.97 eV, as a mean over polarisations (3.0 across c and 0.00 along c).", "Some polarisation reaches 1 per μm at 1.10 eV, and at 1.88 eV all of them do, a spread of 0.77 eV. By axis, it is first reached at 1.10 eV across c and 1.88 eV along c.", "Up to 8 eV, the mean ε₂, smoothed by 0.1 eV, has peaks of 13 at 1.3 eV, 7.6 at 5.8 eV and 7.4 at 7.4 eV.", "Light of 589 nm lies above the direct gap, so the index there is the real part of a complex one, which we haven't tested and which can change fast with the wavelength. The mean index doesn't rise from 656 nm to 486, where it is 2.71 and 2.02, so it has no Abbe number.", "Sunlight (AM1.5G) offers 66.3 mA/cm² above the band gap of 0.52 eV, of which a film 500 nm thick on a mirror, with no reflection at its front, absorbs 44.1 by direct transitions. With only the radiative loss of a perfect absorber with that gap, a film's efficiency would be 10.0%. With so indirect a gap a real film also absorbs with a phonon's help, as silicon does, and could be far more efficient.", "Spin–orbit coupling, which is left out, narrows the band gap by 0.05 eV, and may move the onsets by as much.", "The onsets share the error of HSE06's gap. In our tests on 27 semiconductors to which it gave under 1 eV, HSE06 missed the measured gap by 0.2 eV on average.", "The remaining notes are on the crystal's structure and ground state.", "In r²SCAN+rVV10, a gap as narrow as this crystal's is often half the real one, or less."]}, "run_times": {"this_property": ["HSE06 single point with band energies (5 atoms, 121 k-points, bands at 3 k-points): 14 s on 16 vCPUs (AMD EPYC).", "r²SCAN+rVV10 single point with independent-particle optics (5 atoms, 338 k-points, 169-point k-mesh for the optics, 74 bands, k·p interpolation between the k-points): 24 s on 4 vCPUs (AMD EPYC).", "r²SCAN+rVV10 single point with independent-particle optics (5 atoms, 338 k-points, 1 k-point for the optics, 19 empty bands): 15 s on 4 vCPUs (Intel Xeon).", "Together these used 6.3 vCPU-minutes."]}}